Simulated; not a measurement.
{"formula": "InAl3Sb4", "space_group": "P-43m", "property": "a calculation that gave no result", "of": {"calculation": "a search for hops corrected by DFT", "settings": {"ion": "Al", "by": "vacancy", "directions": 1}}, "method": {"name": "a search for hops corrected by DFT, for the crystal as relaxed in r²SCAN+rVV10", "program": "UPET 0.3.1, and the DFT code"}, "notes": ["The remaining notes are on the crystal's structure and ground state.", "Without spin–orbit coupling, a narrow gap in r²SCAN+rVV10 of a compound of Sb, Te, Hg or Tl can be too wide as well as too narrow.", "With spin–orbit coupling a gap in r²SCAN+rVV10 is usually too narrow, so it needn't be nearer the real one than the gap without."], "structure": {"cell": {"a": 6.245}, "sites": [["In", "1a", 0, 0, 0], ["Al", "3c", 0, 0.5, 0.5], ["Sb", "4e", 0.2582, 0.2582, 0.2582]], "relaxed_in": "r²SCAN+rVV10", "starting_structure": "an ordered model of a disordered alloy, made by putting other elements into a structure from the Materials Project or the Crystallography Open Database and relaxing it with the learned potential PET-OMat"}, "ground_state": {"method": "r²SCAN+rVV10", "program": "dft", "energy_above_hull_meV_per_atom": 6, "magnetic_order": "none"}, "notes_on_the_results": {"notes": ["No barrier is given for Al by vacancies, since DFT didn't settle the saddle in 10 steps from the learned potential's structure. The search ran in the learned potential PET-MAD, in a supercell of 64 atoms that repeats every 12.5 Å, with the crystal's lattice held. The vacancy is made by removing Al³⁺, against a uniform background charge. A real vacancy may take a lower charge than that. Energies are counted from the vacancy's lowest form, and the potential's values, with the same correction for the cell's size, are in brackets. Those come from structures that the potential relaxed and DFT didn't. The hop calculated in r²SCAN+rVV10 is one of 4.42 Å along ⟨110⟩, with its saddle at 1.66 eV (1.45). DFT's steps broke off before they had settled the saddle at 1.66 eV, so that energy is only the last step's, and is no result. The potential's own energies, on structures that it relaxed and DFT didn't, give 1.45 eV. Taken as they stand, DFT's give a path in all three directions at 1.66 eV, which includes 0.00 eV for the cell's size, from structures that the potential relaxed and DFT didn't. That figure comes from a run that broke down, so it is no result. In the supercell the potential has 1.45 eV for the saddle that limits its own easiest path, and on the same structures, with no atom moved, a second potential, PET-OMat, has 1.23 eV."]}, "run_times": {"this_calculation": ["The learned potential PET-MAD, relaxations and nudged elastic bands for a vacancy's hops (63 atoms, at least 1 path, minima and saddles relaxed again with 255 atoms): 1.9 min on 16 vCPUs (Intel Xeon).", "The learned potential PET-MAD, finite-difference Hessian to precondition DFT's steps, 2 runs (63 atoms): 58 to 59 s each on 4 vCPUs (AMD EPYC).", "r²SCAN+rVV10 single point, 14 runs (63 atoms, 1 k-point, charged cell): 8 to 13 s each on 16 vCPUs (AMD EPYC), summing to 2.8 min.", "Together these used 83 vCPU-minutes."]}}